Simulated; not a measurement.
{"film": "amorphous Y₂O₃", "gas": "N₂", "method": "Plane-wave PAW DFT in VASP 6.6.1, at Γ, in fixed periodic cells with one neutral molecule or atom of the gas. The learned potential PET-MAD-S 1.6, with D3, proposed the sites and paths, and chose the optimiser's steps. Any structure here was then relaxed on r²SCAN+rVV10's own forces, with a cutoff of 400 eV and VASP's standard PAW datasets for most non-metals. Those settings also gave the vibrations, and leave multiple bonds such as N₂'s about 1% too long. Energies are single points at those structures, with more accurate datasets and a cutoff of 600 eV, in r²SCAN+rVV10, rev-vdW-DF2, PBE0-D3(BJ) and r²SCAN. The last lacks long-range dispersion, and any of them may prefer another site or path than the first's. Spin is assumed to be absent. Energies have no zero-point or thermal term, unless they say so.", "cells": "The film is modelled by 6 periodic cells, with no surface, which were chosen from 12 for a low energy and a wide gap. First the learned potential PET-MAD-S 1.6 quenched them from the melt at a median of about 600 K/ps, with springs to keep hot anions from pairing. r²SCAN, in an earlier build of our DFT code, then aged each by keeping whichever of over 100 local disturbances lowered it, and r²SCAN+rVV10 relaxed it to zero stress. This case tried 5 of them, with their atoms relaxed again in VASP.", "check_against_measurements": "This case has no verdict of its own. r²SCAN+rVV10's medians, with zero-point energy, were compared with measurements by marks that were set beforehand. For He, Ne, H₂, O₂, Ar and N₂ in plain, melt-quenched amorphous SiO₂ they're 0.07 eV from silica glass's heats of solution on average, and five bind too strongly. That passes the mark of 0.1 eV, but is 64% of their mean size, so it shows little more than that they're small. SiO₂ of ordinary density that was built by bond switching does the same.", "known_errors": "These are in r²SCAN+rVV10, with percentages of the values' mean size. A case's cells scatter by 0.12 eV (33%) on average, as a standard deviation, so a median of five is itself rough. In cells of 22 films, nearly all of light elements, eight k-points, relaxing at the final settings, or single points in a second code (our DFT code) each moved the value by at most 0.006 eV (under 2%) on average, as did eight copies of the cell with one molecule, in the learned potential. A harder search from another seed found a site more than 0.05 eV lower in 1 of 30 cells, by 0.38 eV (57% of that one).", "film_alone": {"atoms_in_a_cell": {"O": 63, "Y": 42}, "density_g_per_cm3": 5.09, "median_gap_at_Γ_eV": {"r²SCAN+rVV10": 4.14, "rev-vdW-DF2": 3.66, "PBE0-D3(BJ)": 5.94, "r²SCAN": 4.21}}, "definitions": "A cell's energy of solution is that of moving one molecule or atom from the vacuum to the lowest site found in that cell, and is negative where it binds. The gas has to stay whole, with no new covalent bond, though it may bind to a metal's ion, and H₂O, NH₃, HF and H₂ to any cation. The potential relaxed it from dozens of starts in each cell, and r²SCAN+rVV10 from the lowest few of those. A real film also has rare sites that cells so small lack, which could hold the first of a gas more tightly. The gas's vibrations are harmonic, with the film held. One whose force constant is negative or under 0.05 eV/Å² is listed as soft, and is raised to that wherever it's used. The film's strain energy is that of its atoms as they stand, with the gas taken away, minus the relaxed film's. Two of the film's atoms count as bonded up to 0.33 Å beyond their covalent radii's sum, but not a metal to a metal, Si or Ge, nor two cations that only share an edge. A bond is listed as broken or made only if their distance also changes by more than 0.5 Å.", "cells_with_a_value": 5, "free_gas_in_r²SCAN+rVV10": {"bonds_Å": [1.111], "wavenumbers_per_cm": [2500]}, "median_energy_of_solution_eV": {"r²SCAN+rVV10": 0.27, "rev-vdW-DF2": 0.34, "PBE0-D3(BJ)": 0.62, "r²SCAN": 0.64}, "methods_with_dispersion_agree": {"on_the_sign": true, "spread_eV": 0.35, "as_a_percent_of_r²SCAN+rVV10's": 130}, "r²SCAN+rVV10's_median_with_the_gas's_zero-point_energy_eV": 0.34, "by_cell": {"cell 1": {"energy_above_the_free_gas_eV": {"r²SCAN+rVV10": 0.24, "rev-vdW-DF2": 0.33, "PBE0-D3(BJ)": 0.51, "r²SCAN": 0.59}, "r²SCAN+rVV10": {"zero-point_energy_above_the_free_gas's_eV": 0.06, "gas's_wavenumbers_per_cm": [120, 170, 210, 280, 300, 2360], "gas's_bonds_Å": [1.121], "nearest_contacts_Å": "N···O 2.51, N···Y 2.56, N···Y 2.64, N···O 2.65, N···O 2.66, N···O 2.77", "gas's_Bader_charge": -0.22, "from_its_centre_to_the_untouched_film's_nearest_atom_Å": 1.41, "film's_largest_move_Å": "Y 2.35", "film's_strain_energy_eV": 0.19, "film's_bonds_changed": {"broken": {"Y–O": 27}, "made": {"Y–O": 31}}, "gas's_atoms_from_its_centre_Å": "N -0.17 0.05 -0.53; N 0.17 -0.05 0.53", "film's_atoms_within_4_Å_of_that_centre": "O 1.04 -2.40 0.75; O -1.98 -1.88 -0.36; O 2.16 1.28 -1.43; O 0.12 2.60 1.33; O -1.06 -1.61 2.30; Y 2.16 2.02 0.62; Y -1.33 2.72 -0.56; Y 1.26 -1.17 2.56; O 1.34 -1.44 -2.40; Y 0.62 0.83 -2.93; Y -2.86 -0.66 1.19; O 2.89 0.19 1.59; O -1.41 1.67 -2.55; O -3.09 1.36 0.08; Y -0.97 -3.34 1.00; Y 1.84 -3.07 -1.06; Y -0.94 1.92 3.17"}}, "cell 2": {"energy_above_the_free_gas_eV": {"r²SCAN+rVV10": 0.76, "rev-vdW-DF2": 0.84, "PBE0-D3(BJ)": 0.82, "r²SCAN": 1.08}, "r²SCAN+rVV10": {"zero-point_energy_above_the_free_gas's_eV": 0.07, "gas's_wavenumbers_per_cm": [170, 170, 250, 300, 340, 2360], "gas's_bonds_Å": [1.121], "nearest_contacts_Å": "N···O 2.33, N···Y 2.49, N···O 2.63, N···Y 2.66, N···Y 2.67, N···O 2.75", "gas's_Bader_charge": -0.23, "from_its_centre_to_the_untouched_film's_nearest_atom_Å": 1.73, "film's_largest_move_Å": "Y 1.24", "film's_strain_energy_eV": 0.43, "part_of_that_which_stays_once_the_film_is_relaxed_without_the_gas_eV": 0.05, "film's_bonds_changed": {"broken": {"Y–O": 4}, "made": {"Y–O": 4}}, "gas's_atoms_from_its_centre_Å": "N 0.07 -0.27 0.49; N -0.07 0.27 -0.49", "film's_atoms_within_4_Å_of_that_centre": "O -0.56 -1.39 -2.04; Y 2.01 1.91 -0.26; O -1.04 1.05 2.47; O 0.28 2.92 0.43; O 2.47 0.73 1.55; Y 0.83 -0.49 2.85; O -2.32 1.81 -0.86; O 2.75 0.09 -1.43; Y -1.65 0.40 -2.64; O -3.06 -1.05 0.27; O -0.82 -3.03 0.85; Y -1.96 -2.58 -0.93; Y -2.97 1.06 1.23; Y 1.53 -1.68 -2.63; Y 3.29 -1.17 0.48; O 2.04 -2.18 1.91; O 2.28 -2.69 -0.82; Y 0.33 2.76 2.59; Y -2.35 -2.19 2.29; O -0.35 2.17 -3.29"}}, "cell 3": {"energy_above_the_free_gas_eV": {"r²SCAN+rVV10": 0.99, "rev-vdW-DF2": 1.07, "PBE0-D3(BJ)": 1.03, "r²SCAN": 1.3}, "r²SCAN+rVV10": {"zero-point_energy_above_the_free_gas's_eV": 0.07, "gas's_wavenumbers_per_cm": [170, 210, 250, 270, 320, 2380], "gas's_bonds_Å": [1.12], "nearest_contacts_Å": "N···O 2.49, N···Y 2.56, N···O 2.57, N···Y 2.58, N···O 2.60, N···Y 2.70", "gas's_Bader_charge": -0.2, "from_its_centre_to_the_untouched_film's_nearest_atom_Å": 2.06, "film's_largest_move_Å": "O 1.02", "film's_strain_energy_eV": 0.76, "film's_bonds_changed": {"broken": {"Y–O": 2}, "made": {"Y–O": 2}}, "gas's_atoms_from_its_centre_Å": "N 0.01 0.04 -0.56; N -0.01 -0.04 0.56", "film's_atoms_within_4_Å_of_that_centre": "Y 2.47 0.96 0.06; O -0.29 -2.16 -1.68; O -1.84 1.52 -1.55; O -1.87 1.22 1.88; Y -1.45 -0.52 -2.61; O -1.75 -2.03 1.46; O 1.30 2.54 1.18; Y -0.86 -0.58 2.91; O 2.87 -1.16 0.02; O 2.03 1.72 -1.86; O 1.22 -1.13 2.89; Y -0.77 -3.51 -0.05; Y -2.63 2.48 0.17; O -3.36 -0.80 -1.42; Y -0.36 2.83 2.67; O -0.27 0.95 -3.81"}}, "cell 4": {"energy_above_the_free_gas_eV": {"r²SCAN+rVV10": 0.09, "rev-vdW-DF2": 0.19, "PBE0-D3(BJ)": 0.33, "r²SCAN": 0.42}, "r²SCAN+rVV10": {"zero-point_energy_above_the_free_gas's_eV": 0.06, "gas's_wavenumbers_per_cm": [150, 180, 220, 260, 290, 2400], "gas's_bonds_Å": [1.118], "nearest_contacts_Å": "N···Y 2.56, N···O 2.69, N···O 2.70, N···Y 2.71, N···O 2.72, N···O 2.78", "gas's_Bader_charge": -0.17, "from_its_centre_to_the_untouched_film's_nearest_atom_Å": 1.99, "film's_largest_move_Å": "O 1.22", "film's_strain_energy_eV": 0.26, "part_of_that_which_stays_once_the_film_is_relaxed_without_the_gas_eV": 0.19, "film's_bonds_changed": {"broken": {"Y–O": 1}, "made": {"Y–O": 1}}, "gas's_atoms_from_its_centre_Å": "N -0.29 0.21 0.43; N 0.29 -0.21 -0.43", "film's_atoms_within_4_Å_of_that_centre": "O 1.74 0.70 2.14; O -2.36 1.46 -1.03; O -2.48 -1.47 0.74; O 0.42 1.21 -2.71; O 1.03 -2.80 0.42; Y 2.59 1.53 0.24; O -0.51 -2.22 -2.08; Y 1.33 -0.83 -2.69; Y -0.51 1.02 3.01; Y -0.52 2.80 -1.52; Y -0.85 -2.67 1.68; O 1.10 3.13 -0.01; O 3.24 -0.05 -1.33; O -1.24 -1.01 3.17; Y -3.54 0.48 0.54; O -2.59 1.20 2.41"}}, "cell 5": {"energy_above_the_free_gas_eV": {"r²SCAN+rVV10": 0.27, "rev-vdW-DF2": 0.34, "PBE0-D3(BJ)": 0.62, "r²SCAN": 0.64}, "r²SCAN+rVV10": {"zero-point_energy_above_the_free_gas's_eV": 0.07, "gas's_wavenumbers_per_cm": [110, 170, 230, 300, 330, 2440], "gas's_bonds_Å": [1.114], "nearest_contacts_Å": "N···Y 2.46, N···Y 2.46, N···O 2.59, N···O 2.68, N···O 2.73, N···O 2.74", "gas's_Bader_charge": -0.19, "from_its_centre_to_the_untouched_film's_nearest_atom_Å": 1.04, "film's_largest_move_Å": "Y 1.93", "film's_strain_energy_eV": 0.2, "film's_bonds_changed": {"broken": {"Y–O": 9}, "made": {"Y–O": 8}}, "gas's_atoms_from_its_centre_Å": "N -0.07 0.40 0.38; N 0.07 -0.40 -0.38", "film's_atoms_within_4_Å_of_that_centre": "O 1.86 0.55 2.11; O -2.31 -0.18 -1.71; O 2.82 0.43 -0.42; O 0.47 0.67 -2.80; Y -0.26 -1.44 -2.59; Y -0.29 1.38 2.62; O -2.15 0.16 2.12; Y 2.64 -1.18 0.95; O 0.93 -2.46 1.57; O -1.57 2.72 0.00; Y -3.03 1.01 0.24; Y 2.74 2.19 0.79; O 1.38 3.42 -0.58; O 0.19 -3.37 -1.64; Y 2.85 0.41 -2.54; O 2.12 -1.67 -2.73; Y 0.43 2.89 -2.55; O 1.03 3.15 2.20"}}}, "notes_on_the_results": {"doubts": ["At cell 1's lowest site, the film has settled 1.34 eV below its first form, even with the gas taken out, so that energy counts from the settled film."]}, "run_times": ["r²SCAN+rVV10 relaxation and vibrations of the free gas, in VASP (2 atoms): 443 s on 16 vCPUs (Intel Xeon).", "single points in r²SCAN+rVV10, then rev-vdW-DF2, then r²SCAN, then PBE0-D3(BJ), in VASP, 17 runs (2 to 107 atoms): 156 to 4,393 s each on 16 vCPUs (AMD EPYC, Intel Xeon).", "r²SCAN+rVV10 relaxation of the film alone, in VASP, 16 runs (105 atoms): 367 to 2,166 s each on 16 vCPUs (AMD EPYC, Intel Xeon).", "the search for sites and paths with the learned potential PET-MAD-S 1.6, 5 runs (107 atoms): 2,902 to 14,511 s each on 16 vCPUs (AMD EPYC, Intel Xeon).", "r²SCAN+rVV10 relaxation of the gas at a site, in VASP, 12 runs (107 atoms): 343 to 779 s each on 16 vCPUs (AMD EPYC, Intel Xeon).", "r²SCAN+rVV10 search for the saddle at a top, in VASP, 20 runs (107 atoms): 1,080 to 7,630 s each on 16 vCPUs (AMD EPYC, Intel Xeon).", "r²SCAN+rVV10 relaxations from both sides of the highest top, in VASP, 5 runs (107 atoms): 2,095 to 6,041 s each on 16 vCPUs (AMD EPYC, Intel Xeon).", "single points in r²SCAN+rVV10, in VASP, 10 runs (105 atoms): 355 to 1,261 s each on 16 vCPUs (AMD EPYC, Intel Xeon).", "r²SCAN+rVV10 vibrations of the gas in the held film, in VASP, 10 runs (107 atoms): 1,084 to 2,459 s each on 16 vCPUs (AMD EPYC, Intel Xeon)."]}